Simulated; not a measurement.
{"formula": "Pr5C2Br8", "space_group": "P-1", "property": "relaxed structure and formation energy", "method": {"name": "r²SCAN+rVV10", "program": "our DFT code"}, "notes": ["A learned potential took the relaxation's first steps, and DFT finished it. No distortion of lower symmetry was looked for, except any that an order of spins or orbitals brings, so the crystal may be unstable against one.", "The hull is built from a list of measured and predicted phases of these elements, in the same method. Most of those were relaxed by a learned potential and then loosely by DFT, which in a few left the potential's cell as it was.", "A label such as Pr1 counts that element's sites, in the structure's order.", "The formation energy is relative to double hcp Pr, graphite and solid Br₂.", "Our list of phases has no other structure of this formula, so none was compared.", "Pr is calculated as trivalent, with its 4f electrons held in the core, so their moment and levels are left out. Its PAW file is pslibrary's, regenerated with an added f projector that was set by agreement with VASP.", "Holding 4f in the core leaves false steps in formation energy from one lanthanide to the next. The energy above the hull mostly cancels these steps. A frozen 4f shell overstates the lanthanides' contraction. In our r²SCAN tests against measured cells, insulators' volumes were typically 2% too large with Pr or Nd and 1 to 2% too small with Dy to Tm, against 0.5% too large with Y, La or Lu."], "caution": "Some of these results are doubtful; see the notes after them.", "structure": {"cell": {"a": 9.139, "b": 12.229, "c": 16.758, "alpha": 100.19, "beta": 89.89, "gamma": 95.75}, "sites": [["Pr", "2i", 0.0528, 0.242, 0.2546], ["Pr", "2i", 0.0851, 0.9333, 0.115], ["Pr", "2i", 0.1199, 0.1489, 0.4671], ["Pr", "2i", 0.1626, 0.014, 0.6987], ["Pr", "2i", 0.182, 0.8693, 0.3232], ["Pr", "2i", 0.2431, 0.498, 0.1967], ["Pr", "2i", 0.3255, 0.2309, 0.0544], ["Pr", "2i", 0.3368, 0.435, 0.4095], ["Pr", "2i", 0.3737, 0.1299, 0.2736], ["Pr", "2i", 0.41, 0.6124, 0.7767], ["C", "2i", 0.1011, 0.0233, 0.2486], ["C", "2i", 0.1082, 0.0723, 0.3307], ["C", "2i", 0.3201, 0.2968, 0.1933], ["C", "2i", 0.3245, 0.3466, 0.2756], ["Br", "2i", 0.007, 0.8522, 0.9291], ["Br", "2i", 0.0176, 0.3582, 0.4322], ["Br", "2i", 0.0729, 0.5486, 0.7822], ["Br", "2i", 0.1238, 0.2329, 0.6561], ["Br", "2i", 0.1613, 0.7259, 0.1589], ["Br", "2i", 0.2048, 0.9311, 0.5129], ["Br", "2i", 0.2087, 0.429, 0.0192], ["Br", "2i", 0.2363, 0.1237, 0.8695], ["Br", "2i", 0.2487, 0.6433, 0.3678], ["Br", "2i", 0.2854, 0.8113, 0.7306], ["Br", "2i", 0.3435, 0.5005, 0.6007], ["Br", "2i", 0.3614, 0.7073, 0.9491], ["Br", "2i", 0.4004, 0.0084, 0.0955], ["Br", "2i", 0.4366, 0.2237, 0.4572], ["Br", "2i", 0.457, 0.3975, 0.815], ["Br", "2i", 0.4997, 0.9238, 0.3196]], "relaxed_in": "r²SCAN+rVV10", "before_relaxation": {"source": "a calculated one from the Materials Project", "space_group": "P-1", "cell": {"a": 9.217, "b": 12.368, "c": 16.959, "alpha": 100.38, "beta": 90.11, "gamma": 95.66}, "sites": [["Pr", "2i", 0.0523, 0.2401, 0.2541], ["Pr", "2i", 0.0857, 0.9326, 0.1167], ["Pr", "2i", 0.1194, 0.1488, 0.4648], ["Pr", "2i", 0.161, 0.0136, 0.6999], ["Pr", "2i", 0.1835, 0.8716, 0.3234], ["Pr", "2i", 0.2397, 0.4953, 0.198], ["Pr", "2i", 0.3223, 0.2305, 0.0574], ["Pr", "2i", 0.3341, 0.435, 0.4082], ["Pr", "2i", 0.3711, 0.1303, 0.2737], ["Pr", "2i", 0.4141, 0.6151, 0.775], ["C", "2i", 0.1009, 0.0227, 0.2487], ["C", "2i", 0.1077, 0.0721, 0.3301], ["C", "2i", 0.3176, 0.2963, 0.1945], ["C", "2i", 0.3217, 0.346, 0.2761], ["Br", "2i", 0.0053, 0.8561, 0.9293], ["Br", "2i", 0.019, 0.3561, 0.4307], ["Br", "2i", 0.0747, 0.5533, 0.7816], ["Br", "2i", 0.1201, 0.2274, 0.6539], ["Br", "2i", 0.1644, 0.7278, 0.1615], ["Br", "2i", 0.2007, 0.9338, 0.5129], ["Br", "2i", 0.2092, 0.4271, 0.0225], ["Br", "2i", 0.2327, 0.1254, 0.8695], ["Br", "2i", 0.248, 0.6425, 0.3664], ["Br", "2i", 0.2863, 0.8129, 0.7309], ["Br", "2i", 0.3487, 0.502, 0.5998], ["Br", "2i", 0.3675, 0.7079, 0.946], ["Br", "2i", 0.3974, 0.0099, 0.0966], ["Br", "2i", 0.432, 0.2252, 0.4554], ["Br", "2i", 0.4617, 0.4035, 0.8133], ["Br", "2i", 0.4991, 0.9272, 0.3191]]}}, "values": {"formation_energy_eV_per_atom": -1.763, "energy_above_hull_meV_per_atom": 0, "band_gap_eV": 0.48, "gap_is_direct": false, "least_direct_gap_eV": 0.65, "density_g_per_cm3": 4.95, "volume_Å3_per_atom": 30.56, "magnetic_order_without_4f_moments": "none", "dimensions_of_bonding": 3, "is_polar": false, "nearest_neighbours_Å": {"C–C": 1.4, "Pr–C": 2.31, "Pr–Br": 2.89}, "neighbours": {"Pr1 and Pr9": "4 C at 2.67 to 2.74 Å, 4 Br at 3.07 to 3.13 Å and 1 Pr at 3.40 Å", "Pr2, Pr3, Pr7 and Pr8": "1 C at 2.31 to 2.33 Å and 5 Br at 2.89 to 3.22 Å [PrCBr₅ octahedron, uneven bonds, angles 79 to 104°]", "Pr4, Pr5, Pr6 and Pr10": "2 C at 2.59 to 2.62 Å (31° apart) and 5 Br at 2.89 to 3.14 Å", "C1, C2, C3 and C4": "1 C at 1.40 Å and 5 Pr (1 at 2.31 to 2.33 and 4 at 2.59 to 2.74 Å)", "Br1 and Br6": "4 Pr at 3.04 to 3.16 Å", "Br2, Br3, Br4 and Br5": "3 Pr at 2.91 to 3.15 Å", "Br7, Br12 and Br15": "2 Pr at 2.89 to 2.97 Å (77 to 82° apart)", "Br8, Br9, Br11, Br13, Br14 and Br16": "3 Pr at 2.92 to 3.22 Å", "Br10": "4 Pr at 2.95 to 3.13 Å"}, "lowest_mixture_of_other_formulas": [{"formula": "Pr10C4Br15", "space_group": "P-1", "share_of_atoms": 0.552, "formation_energy_eV_per_atom": -1.733, "structure_is_from": "the Materials Project"}, {"formula": "Pr12C6Br17", "space_group": "C2/c", "share_of_atoms": 0.333, "formation_energy_eV_per_atom": -1.657, "structure_is_by_analogy": true}, {"formula": "PrBr3", "space_group": "P6_3/m", "share_of_atoms": 0.114, "formation_energy_eV_per_atom": -2.19, "structure_is_from": "the Materials Project"}], "energy_above_that_mixture_meV_per_atom": -3}, "notes_on_the_results": {"notes": ["With a gap as narrow as this crystal's, r²SCAN+rVV10 can put the wrong valley lowest, as it does in Ge.", "Through its 1 to 4 C and 4 to 5 Br, each Pr shares faces with 0 to 3 Pr, edges with 4 to 8 Pr, and corners with 0 to 4 Pr.", "The relaxed crystal is itself among the listed phases, one from the Materials Project, and the Materials Project or the COD lists a sample in its space group.", "No moments survive from a start with parallel spins.", "The band gap is indirect, from the zone-boundary point k = (0.5, 0, −0.5) to the zone-boundary point k = (0, 0.5, −0.5). The least direct gap lies at the zone-boundary point k = (0.5, 0, 0). Here k is in the reciprocal axes of the conventional cell.", "In r²SCAN+rVV10, a gap as narrow as this crystal's is often half the real one, or less."], "on_the_method": {"known_error": "On compounds with a large volume per atom in our tests, it missed measured formation enthalpies by 0.06 eV per atom and volumes by 1.7% on average. Its competing phases and elements may have used any of our builds. Put on one zero, their energies agreed within 0.13 meV per atom in nine of ten, but about one magnetic run in fifty ended in another state."}}, "run_times": {"relaxation_and_ground_state": ["The learned potential PET-OMat, first guess at the structure, which DFT may not use (60 atoms): 14 s on 4 vCPUs (AMD EPYC).", "Our DFT code, r²SCAN+rVV10 single point, 2 runs (60 atoms): 4 s (24 k-points) and 5 s (8 k-points, spin-polarised) on one H100 GPU.", "Our DFT code, r²SCAN+rVV10 single point (60 atoms, 32 k-points): 82 s on 16 vCPUs (Intel Xeon).", "Our DFT code, r²SCAN+rVV10 relaxation (60 atoms, 12 k-points, 7 steps): 78 s on 16 vCPUs (Intel Xeon).", "Our DFT code, r²SCAN+rVV10 single point with band energies (60 atoms, 18 k-points, bands at 83 k-points): 7 s on one H100 GPU.", "Our DFT code, r²SCAN+rVV10 single point with band energies (60 atoms, 18 k-points, bands at 66 k-points): 1.8 min on 16 vCPUs (AMD EPYC).", "Together these used 73 vCPU-minutes and 15 s of an H100."]}}